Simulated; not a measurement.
{"material": "amorphous SiO₂/largely crystalline HfO₂ with an oxide layer of Pa, at 3.6×10¹⁴ cations/cm²", "family": "thinner and thicker dipole layers between amorphous silica and largely crystalline hafnia", "design": {"dopant": "Pa", "codopant": null, "share": 50, "cations": 4}, "added_cations_1e14_per_cm2": {"Pa": 3.63}, "method": "Learned potentials made this structure. NEP89 quenched the two films, and PET-MAD relaxed them, and then, with every mass set to 25 u, melted the middle of the stack at 5000 K, held it at 3200 K for 4.5 ps, cooled it to 1400 K in 9 ps and then to 100 K, and relaxed it. r²SCAN at 500 eV (PAW, Γ point, dipole correction) then relaxed it for up to 12 steps, towards 0.12 eV/Å. Atoms tagged 0 stayed where the potentials put them, and those tagged 2 moved as one body. The undoped stacks' and crystalline oxides' values were calculated beforehand in the DFT code, with the same PAW files. A threshold shift is the vacuum step of a blank, which is the same stack with a layer of HfO₂, less this stack's. The blank's layer has as many cations as this one. What HSE06 adds to the blank is taken from a blank with eight. No cell was tested for whether bonds still join the silica to the hafnia.", "check_against_measurements": "At this dose the method failed its check. With La, Al and Y, mean shifts from the blank were 0.165 V off, where predicting no shift gives 0.166, though the three came out in the measured order. From the stack with no layer, which wasn't the check's zero, they were 0.05 V off. The measured values were interpolated or scaled from other doses, and the other elements and quantities are unchecked at this one. No measured shift was compared for Pa.", "limits": "There is no silicon channel, gate metal or fixed charge, and the layer was put at the interface by hand. The potentials have no explicit long-range electrostatics. PET-MAD's energies favour large dipoles more than r²SCAN's do, so it probably exaggerates differences between layers. The slab's free faces can set its gap. The melt's height is fixed by an assumed volume for each oxide, which the added thickness mostly repeats.", "note": "This is one small glass. Its step scatters from glass to glass by 0.6 to 1.2 V, depending on the layer, so only the mean of many is a prediction. A state's shares are as the DFT code divides it among the atoms, and another division would give other shares.", "zero_of_the_shifts": "The blank only adds HfO₂ to HfO₂, which should shift nothing, yet its vacuum step lies 0.21 ± 0.05 V from that of the stack with no layer, for an unknown cause. So the zero of these shifts is unsure by about that much, and those from the blank were mostly more negative than the measured ones.", "threshold_shift_of_all_cells_V": {"mean": -0.233, "standard_error": 0.067, "cells": 126, "mean_from_the_stack_with_no_layer": -0.027}, "r2SCAN": {"vacuum_step_hafnia_less_silica_eV": -1.527, "slab_gap_eV": 3.14, "highest_filled_state_shares": {"O": 0.96, "Si": 0.03, "Hf": 0.01, "Pa": 0.0}, "lowest_empty_state_shares": {"O": 0.12, "Si": 0.0, "Hf": 0.01, "Pa": 0.87}, "threshold_shift_V": -0.352, "largest_force_left_eV_per_angstrom": 0.304, "dopants": {"Pa": {"effective_coordination_number": 4.74, "oxygen_bond_angstrom": 2.152, "share_of_its_oxygens_on_Si": 0.26, "share_of_its_oxygens_on_Hf": 0.68}}, "Si_O_Si_bridges": 44, "oxygens_on_one_Si": 8, "O_O_bonds": 0}, "structure_from_the_learned_potentials": {"cell_angstrom": [10.5, 10.5, 28.0], "elements": "O Si Si O O Si Si O O Si O O O O O O Si Si O O O O O Si O O O O O Si O O Si Si Si O O O O O Si O Si O O Si O Si O O O O O O Si Si Si O Si O Si O O O O O Si Si Si O O O O O Hf O O O O O Hf O Hf O Hf O O O O Hf O O O O O Hf O Hf Hf O Hf O O Hf Hf O O O O Hf O O Hf O O Hf Hf O Hf Hf O Hf Hf O O O Hf O O O O Hf O Hf O O Hf Hf O O O O O O Pa O O O O O O Pa Pa O O O O Pa", "tags": "10001001011011011111001100001111101001110010110010011001110010110010011122221221212122121122222112222121121211221221121211111121211221122211111111111111111111", "positions_angstrom": [[0.01, 2.745, 9.976], [0.858, 0.258, 6.504], [0.683, 7.931, 6.156], [0.767, 7.976, 7.786], [2.354, 9.663, 14.101], [5.648, 7.048, 6.41], [1.409, 3.101, 6.569], [5.801, 5.463, 11.061], [6.904, 7.275, 5.358], [3.782, 2.42, 11.731], [7.437, 9.847, 11.726], [8.52, 2.298, 8.031], [10.298, 3.365, 13.12], [3.316, 3.493, 12.865], [2.857, 6.079, 7.876], [4.058, 0.982, 12.403], [4.844, 6.614, 14.587], [5.589, 4.144, 10.119], [1.346, 7.587, 12.676], [1.595, 8.881, 10.295], [10.346, 3.455, 6.311], [1.143, 9.414, 5.622], [9.096, 1.117, 12.584], [8.932, 10.444, 11.513], [4.306, 6.373, 5.754], [8.108, 4.556, 6.81], [7.948, 8.412, 7.443], [8.141, 2.042, 5.558], [5.42, 8.123, 11.529], [9.018, 2.217, 9.634], [8.009, 3.253, 13.705], [10.279, 6.902, 10.72], [4.763, 6.634, 11.539], [8.178, 8.204, 5.822], [6.691, 8.778, 10.797], [1.36, 10.481, 8.027], [1.685, 6.778, 5.628], [2.583, 2.322, 10.612], [6.265, 9.491, 9.408], [4.278, 6.414, 13.058], [8.206, 0.493, 6.112], [6.148, 6.028, 7.559], [9.425, 3.393, 14.589], [6.993, 0.261, 7.207], [6.424, 7.003, 14.584], [0.571, 8.162, 11.415], [1.627, 2.932, 8.156], [8.802, 3.104, 6.635], [9.749, 8.852, 9.278], [5.395, 8.51, 7.14], [6.852, 3.969, 9.061], [8.985, 0.645, 10.028], [4.286, 4.425, 9.192], [9.749, 0.4, 6.626], [2.838, 5.842, 6.282], [1.532, 3.174, 9.733], [9.116, 7.349, 9.663], [7.735, 7.618, 10.459], [6.639, 9.308, 7.875], [1.596, 1.596, 5.936], [8.903, 2.719, 12.435], [2.412, 4.269, 5.996], [3.551, 6.623, 10.45], [5.197, 2.861, 11.01], [9.667, 7.594, 5.632], [8.064, 9.692, 5.117], [3.095, 5.511, 9.364], [0.899, 9.18, 8.877], [7.376, 5.182, 8.127], [8.623, 6.067, 8.76], [8.303, 2.99, 10.934], [1.788, 4.761, 9.955], [4.471, 6.776, 21.072], [4.141, 8.526, 22.883], [2.992, 10.276, 22.457], [6.95, 5.026, 22.836], [8.277, 7.412, 16.75], [9.394, 8.529, 22.88], [6.993, 10.279, 20.877], [8.437, 8.546, 18.957], [0.329, 1.526, 21.35], [9.794, 2.027, 15.377], [5.586, 5.025, 21.358], [3.495, 10.194, 17.006], [2.996, 3.276, 22.454], [1.698, 5.031, 22.833], [3.256, 3.585, 17.034], [6.998, 6.77, 20.875], [8.368, 5.238, 18.706], [7.265, 10.196, 18.679], [4.469, 3.276, 21.064], [4.467, 10.279, 21.072], [9.72, 6.78, 21.067], [1.696, 1.526, 22.823], [9.393, 5.031, 22.883], [1.993, 10.315, 18.762], [6.13, 9.612, 16.964], [8.249, 6.776, 22.46], [5.584, 1.528, 21.361], [9.391, 1.522, 22.878], [8.247, 3.277, 22.465], [5.869, 1.425, 19.049], [1.743, 3.28, 20.87], [1.629, 7.812, 14.574], [4.57, 5.137, 17.594], [6.999, 3.277, 20.879], [3.127, 1.593, 18.819], [9.719, 3.28, 21.075], [0.608, 1.576, 19.188], [9.836, 1.523, 17.336], [9.713, 10.276, 21.062], [6.952, 8.526, 22.829], [9.895, 4.906, 17.369], [1.743, 10.273, 20.87], [1.748, 6.776, 20.87], [7.258, 3.279, 18.744], [7.217, 6.875, 18.756], [4.138, 1.531, 22.882], [4.467, 8.405, 17.542], [2.995, 6.775, 22.458], [3.136, 5.016, 19.096], [1.952, 3.338, 18.787], [1.899, 6.75, 18.806], [3.234, 6.745, 17.304], [0.589, 4.965, 19.219], [5.794, 6.797, 17.314], [0.334, 5.03, 21.356], [6.273, 9.67, 14.118], [1.7, 8.528, 22.827], [8.647, 3.245, 17.335], [0.621, 8.559, 19.195], [8.247, 10.276, 22.459], [6.949, 1.53, 22.838], [9.995, 8.598, 17.409], [5.796, 8.554, 19.236], [4.14, 5.022, 22.877], [0.333, 8.53, 21.352], [5.581, 8.527, 21.358], [8.371, 1.385, 18.851], [3.088, 8.578, 19.011], [5.885, 5.057, 19.25], [0.432, 6.723, 17.38], [5.848, 3.441, 17.3], [8.622, 10.187, 16.882], [2.513, 3.848, 14.821], [1.875, 5.736, 14.801], [2.939, 1.876, 15.117], [5.437, 1.292, 15.364], [4.017, 7.942, 15.191], [10.018, 9.314, 11.91], [0.666, 10.325, 17.281], [7.491, 8.702, 15.322], [4.556, 1.652, 17.161], [0.713, 3.315, 17.197], [9.686, 4.77, 15.37], [4.49, 5.22, 15.377], [10.444, 8.382, 15.363], [4.167, 10.434, 14.253]]}, "structure_after_r2SCAN": {"cell_angstrom": [10.5, 10.5, 28.0], "elements": "O Si Si O O Si Si O O Si O O O O O O Si Si O O O O O Si O O O O O Si O O Si Si Si O O O O O Si O Si O O Si O Si O O O O O O Si Si Si O Si O Si O O O O O Si Si Si O O O O O Hf O O O O O Hf O Hf O Hf O O O O Hf O O O O O Hf O Hf Hf O Hf O O Hf Hf O O O O Hf O O Hf O O Hf Hf O Hf Hf O Hf Hf O O O Hf O O O O Hf O Hf O O Hf Hf O O O O O O Pa O O O O O O Pa Pa O O O O Pa", "tags": "10001001011011011111001100001111101001110010110010011001110010110010011122221221212122121122222112222121121211221221121211111121211221122211111111111111111111", "positions_angstrom": [[-0.029, 2.847, 9.97], [0.858, 0.258, 6.504], [0.683, 7.931, 6.156], [0.767, 7.976, 7.786], [2.4, 9.552, 14.48], [5.648, 7.048, 6.41], [1.409, 3.101, 6.569], [5.812, 5.477, 11.033], [6.904, 7.275, 5.358], [3.731, 2.468, 11.754], [7.441, 9.948, 11.69], [8.52, 2.298, 8.031], [10.226, 3.567, 13.013], [3.298, 3.6, 12.842], [2.857, 6.079, 7.876], [3.943, 1.034, 12.498], [5.082, 6.755, 14.474], [5.584, 4.137, 10.118], [1.283, 7.702, 12.733], [1.597, 8.894, 10.299], [10.346, 3.455, 6.311], [1.143, 9.414, 5.622], [9.154, 1.196, 12.583], [8.945, 10.522, 11.514], [4.306, 6.373, 5.754], [8.108, 4.556, 6.81], [7.948, 8.412, 7.443], [8.141, 2.042, 5.558], [5.443, 8.166, 11.488], [9.006, 2.254, 9.632], [8.002, 3.28, 13.738], [10.276, 6.931, 10.746], [4.797, 6.675, 11.49], [8.178, 8.204, 5.822], [6.724, 8.835, 10.793], [1.36, 10.481, 8.027], [1.685, 6.778, 5.628], [2.538, 2.342, 10.632], [6.276, 9.518, 9.402], [4.347, 6.509, 13.033], [8.206, 0.493, 6.112], [6.148, 6.028, 7.559], [9.443, 3.632, 14.504], [6.993, 0.261, 7.207], [6.708, 6.923, 14.342], [0.553, 8.21, 11.415], [1.627, 2.932, 8.156], [8.802, 3.104, 6.635], [9.752, 8.857, 9.268], [5.395, 8.51, 7.14], [6.852, 3.969, 9.061], [9.03, 0.686, 10.023], [4.284, 4.42, 9.19], [9.749, 0.4, 6.626], [2.838, 5.842, 6.282], [1.511, 3.207, 9.728], [9.12, 7.362, 9.675], [7.758, 7.661, 10.491], [6.639, 9.308, 7.875], [1.596, 1.596, 5.936], [8.868, 2.783, 12.426], [2.412, 4.269, 5.996], [3.571, 6.646, 10.425], [5.165, 2.865, 11.028], [9.667, 7.594, 5.632], [8.064, 9.692, 5.117], [3.105, 5.517, 9.358], [0.899, 9.18, 8.877], [7.376, 5.182, 8.127], [8.609, 6.077, 8.782], [8.242, 2.994, 10.932], [1.794, 4.787, 9.954], [4.673, 7.075, 20.932], [4.343, 8.824, 22.743], [3.195, 10.575, 22.317], [7.152, 5.325, 22.697], [8.718, 7.339, 16.918], [9.596, 8.828, 22.74], [7.195, 10.578, 20.738], [8.646, 8.835, 18.913], [0.531, 1.825, 21.211], [10.012, 2.38, 15.362], [5.788, 5.324, 21.219], [3.768, 10.454, 16.877], [3.198, 3.574, 22.315], [1.9, 5.33, 22.693], [3.689, 3.771, 17.011], [7.201, 7.069, 20.736], [8.636, 5.49, 18.716], [7.449, 10.461, 18.59], [4.671, 3.575, 20.924], [4.669, 10.578, 20.933], [9.922, 7.078, 20.928], [1.898, 1.825, 22.683], [9.595, 5.33, 22.744], [2.243, 10.615, 18.598], [6.397, 9.874, 16.894], [8.451, 7.075, 22.32], [5.786, 1.827, 21.222], [9.593, 1.821, 22.739], [8.449, 3.576, 22.326], [6.01, 1.602, 18.95], [1.945, 3.579, 20.731], [1.303, 7.869, 14.663], [4.883, 5.393, 17.47], [7.201, 3.576, 20.739], [3.312, 1.868, 18.645], [9.921, 3.579, 20.935], [0.801, 1.914, 18.941], [9.993, 1.654, 17.229], [9.915, 10.575, 20.922], [7.154, 8.825, 22.689], [10.083, 5.392, 17.18], [1.945, 10.572, 20.73], [1.95, 7.074, 20.731], [7.647, 3.625, 18.668], [7.48, 7.123, 18.661], [4.34, 1.83, 22.743], [4.743, 8.683, 17.424], [3.197, 7.074, 22.318], [3.385, 5.291, 18.964], [2.18, 3.681, 18.576], [2.187, 7.053, 18.658], [3.609, 7.007, 17.244], [0.81, 5.372, 19.029], [6.174, 7.104, 17.103], [0.536, 5.329, 21.216], [6.535, 9.694, 14.143], [1.902, 8.827, 22.688], [9.27, 3.568, 17.495], [0.818, 8.788, 19.076], [8.449, 10.574, 22.319], [7.152, 1.829, 22.698], [10.132, 8.865, 17.398], [6.01, 8.789, 19.119], [4.342, 5.321, 22.738], [0.535, 8.829, 21.212], [5.784, 8.826, 21.219], [8.519, 1.681, 18.722], [3.304, 8.883, 18.872], [6.132, 5.392, 19.113], [0.916, 7.21, 16.975], [6.281, 3.68, 17.201], [8.84, 10.437, 16.89], [2.651, 4.042, 14.855], [1.933, 5.9, 14.738], [3.119, 2.065, 15.164], [5.536, 1.338, 15.219], [4.59, 8.19, 15.166], [10.02, 9.384, 11.881], [0.899, 10.531, 17.124], [7.588, 8.599, 15.3], [4.884, 1.919, 17.083], [1.242, 4.095, 16.819], [9.564, 5.042, 15.259], [4.662, 5.419, 15.323], [10.023, 8.589, 15.137], [4.179, 10.512, 14.342]]}, "run_times": ["melt and quench of 2 cells with the learned potential PET-MAD, 64 runs (158 atoms): 2,570 to 5,644 s each on 4 vCPUs (AMD EPYC, Intel Xeon).", "r²SCAN relaxation, 128 runs (158 atoms): 248 to 4,506 s each on 16 vCPUs (AMD EPYC, Intel Xeon).", "HSE06 single point, 4 runs (158 atoms): 393 to 903 s each on 16 vCPUs (AMD EPYC, Intel Xeon)."]}